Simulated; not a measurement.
{"formula": "AgInSeS", "space_group": "Cc", "property": "vacancy", "of": {"defect": "In vacancy", "charge": 0}, "method": {"name": "r²SCAN+rVV10 supercell, relaxed in a fixed cell", "program": "dft", "known_error": "In 25 pure metals the vacancy's energy was 0.3 eV from the measured one on average and up to 1.1 eV off, and five vacancies other than O's in compounds with a gap were 0.2 to 1.1 eV too low; no alloy or metallic compound was checked, and of magnetic compounds only two oxides, whose O vacancies were 0.3 and 0.9 eV too high."}, "notes": ["It is in a supercell of 64 atoms that repeats every 12.0 Å.", "In the compound the chemical potential of In is at most its element's, and wherever it is lower, the vacancy costs less by as much.", "This functional tends to spread holes that may really be localised, with a distortion and a deep level, and no starting structure was made to localise a single one.", "Only the neutral defect was calculated, though in a crystal with a gap a charged one may cost less.", "The remaining notes are on the crystal's structure and ground state.", "r²SCAN+rVV10 puts Cu's and Ag's filled d levels too high, so such a compound's gap is typically 0.6 to 1.1 eV too narrow, and can close."], "structure": {"cell": {"a": 8.453, "b": 8.481, "c": 7.111, "beta": 126.01}, "sites": [["Ag", "4a", 0, 0.1519, 0], ["In", "4a", 0.0113, 0.3753, 0.504], ["Se", "4a", 0.1328, 0.1187, 0.746], ["S", "4a", 0.1329, 0.3884, 0.2602]], "relaxed_in": "r²SCAN+rVV10", "starting_structure": "a calculated one from the Open Quantum Materials Database"}, "values": {"formation_energy_with_its_atom_put_in_its_element_eV": 4.09, "the_same_with_no_atom_moved_eV": 5.04, "element_as": "fcc In (space group Fm-3m)", "change_of_net_moment_muB": null}, "ground_state": {"method": "r²SCAN+rVV10", "program": "dft", "energy_above_hull_meV_per_atom": 5, "magnetic_order": "none"}, "notes_on_the_results": {"notes": ["Relaxing moves the nearest atoms: 2 S by between 0.44 Å inwards and 0.10 Å outwards; 2 Se by 0.11 to 0.86 Å inwards. The distances that shorten by 0.4 Å or more, to under 3.6 Å, are 1 Ag–Ag from 3.95 to 2.90 Å, 1 S–Se from 4.18 to 2.29 Å, 1 Ag–Se from 4.69 to 2.70 Å, 1 Ag–S from 4.65 to 2.57 Å, 1 Ag–In from 4.05 to 3.15 Å, 1 Ag–Ag from 3.95 to 3.52 Å and 2 more, which may include new bonds. One further Ag atom moves by 2.5 Å.", "It has no moment in this cell, where both spins share an odd number of electrons equally, though a lone vacancy would have at least one unpaired. The crystal's gap in r²SCAN+rVV10 is 0.61 eV, and the vacancy leaves 1.0 holes in the valence band or near it. Electrons or holes crowd the band of so small a cell, and an estimate of that, 0.07 eV, has been taken off the energy.", "A learned potential (PET-OMat) gave DFT its first guess. It also pushed the atoms around this vacancy to look for other minima, and the lowest that it reached in that way led DFT to a higher form. Eight further starting structures for DFT had a new bond between two of the vacancy's anions, or one anion moved into the empty site. One of the second kind gave the lowest form. Also relaxed: the same site from a pushed guess, 0.16 eV higher (its largest move is Se's 0.95 Å and its shortest new contact is S–Se at 2.28 Å); the same site from its first guess, 0.23 eV higher (its largest move is Se's 0.40 Å and its shortest new contact is Ag–Ag at 3.55 Å); the same site from a starting structure with an anion in the empty site, 0.23 eV higher (its largest move is Se's 1.14 Å and its shortest new contact is S–Se at 2.31 Å); the same site from a starting structure with bonded anions, 0.42 eV higher; the same site from a starting structure with bonded anions, 0.64 eV higher; the same site from a starting structure with an anion in the empty site, 0.80 eV higher."]}, "run_times": {"this_property": ["The learned potential PET-OMat, relaxations of a supercell with a vacancy (63 atoms, 1 defect position): 32 s on 16 vCPUs (AMD EPYC).", "r²SCAN+rVV10 relaxation in a fixed cell, 22 runs (9 k-points): from 71 s (63 atoms, 5 steps) to 3.2 min (63 atoms, spin-polarised, 5 steps) on 16 vCPUs, summing to 52 min.", "r²SCAN+rVV10 single point, 26 runs (63 atoms): from 51 s (9 k-points) to 4.4 min (32 k-points, spin-polarised) on 16 vCPUs, summing to 41 min.", "r²SCAN+rVV10 single point (8 atoms, 72 k-points): 10 s on 4 vCPUs (AMD EPYC).", "Together these used 25 vCPU-hours.", "Its runs, timed or not, include those on the perfect crystal, but not any shared ones behind its element's energy."]}}